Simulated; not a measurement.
{"formula": "Sc4MgAg", "space_group": "P4/mmm", "property": "a calculation that gave no result", "of": {"calculation": "magnetocrystalline anisotropy", "settings": {"functional": "r2SCAN", "self-consistent": false}}, "method": {"name": "magnetocrystalline anisotropy, for the crystal as relaxed in r²SCAN", "program": "dft"}, "notes": ["The remaining notes are on the crystal's structure and ground state.", "r²SCAN can give a metal moments that are too large, or that the real one lacks, and can choose the wrong order."], "caution": "The crystal's structure or ground state is in some doubt; see the notes after the results.", "structure": {"cell": {"a": 3.367, "c": 12.098}, "sites": [["Sc", "2g", 0, 0, 0.3552], ["Sc", "2h", 0.5, 0.5, 0.1745], ["Mg", "1a", 0, 0, 0], ["Ag", "1d", 0.5, 0.5, 0.5]], "relaxed_in": "r²SCAN", "starting_structure": "a calculated one from the Alexandria database"}, "ground_state": {"method": "r²SCAN", "program": "dft", "energy_above_hull_meV_per_atom": 20, "magnetic_order": "ferromagnetic", "kind_of_order_is_decided_in_this_method": false}, "notes_on_the_results": {"notes": ["The anisotropy is not settled, since the spins' response to spin–orbit coupling could not be solved.", "The remaining notes are on the crystal's structure and ground state.", "The magnetic order is undecided, since the lowest states are too close to rank with confidence."]}, "run_times": {"this_calculation": ["r²SCAN single point with force-theorem magnetic anisotropy, stopped by an error (6 atoms, 363 k-points, spin-polarised): 15 s on 16 vCPUs (AMD EPYC)."]}}